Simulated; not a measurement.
{"formula": "MgGeO3", "space_group": "R-3", "property": "quasiparticle band gap", "method": {"name": "G₀W₀ from r²SCAN, without phonons or spin–orbit coupling, but for the values that name the coupling", "program": "dft", "known_error": "In our tests on 11 crystals to which it gave over 7 eV, G₀W₀ from r²SCAN missed the measured band gap by 0.45 eV on average and by up to 0.9, and was too wide in all five oxides and too narrow in three of four fluorides."}, "notes": ["For the gap with spin–orbit coupling, each band edge is moved as the coupling moves it in r²SCAN.", "Excitons absorb light below this gap: by some tens of meV in a covalent semiconductor, by up to several tenths of an eV in an oxide, and by 1 to 4 eV where molecular ions or separate groups, such as NO₂⁻ or VO₄³⁻, hold them.", "The DFT code gives the quasiparticle levels, and our own scripts extrapolate them in plane waves and k-points and interpolate them onto a denser mesh of k-points.", "Coordinates of k are in the reciprocal axes of the conventional cell.", "The remaining notes are on the crystal's structure and ground state.", "The measured crystal that matches it was made under high pressure, and may be only metastable at normal pressure.", "A real form can lie above another if it is made at high pressure or temperature. DFT can also misrank two forms, as r²SCAN puts rutile above anatase, and hcp Co above bcc."], "caution": "The crystal's structure or ground state is in some doubt; see the notes after the results.", "values": {"band_gap_eV": 7.01, "gap_type": "indirect", "valence_top_at": "near k = (0.15, 0.14, 0.02)", "conduction_bottom_at": "Γ", "least_direct_gap_eV": 7.14, "least_direct_gap_at": "Γ", "numerical_error_eV": 0.07, "quasiparticle_weight_at_valence_top": 0.8, "quasiparticle_weight_at_conduction_bottom": 0.85, "gap_between_the_same_states_in_r²SCAN_eV": 4.86, "gap_between_the_same_states_with_bare_exchange_eV": 14.7, "band_gap_with_spin_orbit_eV": 7.01, "least_direct_gap_with_spin_orbit_eV": 7.13}, "measured": ["Measured on MgGeO3 (Pbca): optical gap 5.68 eV (polycrystal, 295 K, diffuse reflectance)."], "structure": {"cell": {"a": 4.943, "c": 13.749}, "sites": [["Mg", "6c", 0, 0, 0.1415], ["Ge", "6c", 0, 0, 0.3463], ["O", "18f", 0.0175, 0.3759, 0.9227]], "relaxed_in": "r²SCAN", "starting_structure": "a measured one from the Crystallography Open Database"}, "ground_state": {"method": "r²SCAN", "program": "dft", "energy_above_hull_meV_per_atom": 9, "band_gap_eV": 4.86, "magnetic_order": "none"}, "notes_on_the_results": {"notes": ["On 64 k-points, with the screening and the empty bands cut off at 100 eV, G₀W₀'s gap is an unconverged 6.70 eV. Extrapolating the mesh, from 27 and 64 points, changes that by −0.02 eV. Extrapolating the basis, by runs with harder PAW files and cutoffs of up to 260 eV on a coarser mesh, and by a remainder that is fitted to higher cutoffs in small cells, changes it by +0.33 eV. An edge lies between the mesh's points, where the correction is interpolated. The numerical error is about ±0.07 eV, mostly from the basis.", "Spin–orbit coupling changes r²SCAN's gap by under 0.02 eV.", "The remaining notes are on the crystal's structure and ground state.", "The crystal lies 9 meV per atom above another structure of this formula, a measured one (COD 9000963) in space group C2/c."]}, "run_times": {"this_property": ["G₀W₀@r²SCAN quasiparticle energies with their ground state, 6 runs (10 atoms): from 8 s (3×3×3 k-mesh, 262 bands, 100 eV screening cutoff) to 32 s (2×2×2 k-mesh, 965 bands, 260 eV screening cutoff) on 4 vCPUs (AMD EPYC), summing to 1.7 min.", "r²SCAN single point with band energies, 2 runs (10 atoms, 100 k-points): 6 s (bands at 15 k-points) and 6 s (bands at 2 k-points) on 4 vCPUs (AMD EPYC).", "r²SCAN+SOC single point with band energies (10 atoms, 100 k-points, with a search for the band edges over many further k-points): 7 s on 16 vCPUs (AMD EPYC).", "Together these used 9.3 vCPU-minutes."]}}